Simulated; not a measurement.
{"formula": "La2Fe2B2C", "space_group": "C2/m", "property": "electric field gradients and quadrupole couplings", "method": {"name": "r²SCAN", "program": "dft", "known_error": "In our tests on 74 crystals, none a known magnet or with a U, 83 quadrupole couplings lay typically 10% from the measured ones, but small ones can be far off, and in four salts with nearly degenerate d orbitals Fe's Mössbauer splittings were mostly 1.6 to 3 times too large."}, "notes": ["The gradients are for atoms at rest. Vzz is the tensor's principal value of largest size. A coupling is the size of eQVzz/h, for the isotope's tabulated quadrupole moment Q (Stone, IAEA, INDC(NDS)-0833, 2021).", "The gradients are those of the magnetic state, whose order, uneven filling of the orbitals or slight distortion can give a site a gradient or an asymmetry that the structure's symmetry forbids. Where it makes a site's atoms differ, the largest is given. An NQR line leaves out the hyperfine field of that order, which would split it.", "The remaining notes are on the crystal's structure and ground state.", "r²SCAN puts the magnetic metals Cr, Fe and Co too low in energy beside many of their compounds, so one that has been made can seem unstable, most of all where that element is among its competing phases.", "r²SCAN can give a metal moments that are too large, or that the real one lacks, and can choose the wrong order."], "caution": "Some of these results are doubtful; see the notes after them.", "structure": {"cell": {"a": 10.43, "b": 3.676, "c": 6.809, "beta": 124.35}, "sites": [["La", "4i", 0.4401, 0, 0.6849], ["Fe", "4i", 0.1971, 0, 0.0802], ["B", "4i", 0.2131, 0, 0.7987], ["C", "2a", 0, 0, 0]], "relaxed_in": "r²SCAN", "starting_structure": "a calculated one from the Alexandria database"}, "values": {"sites": {"La": {"Vzz_1e21_V_per_m2": -7.93, "asymmetry": 0.47, "isotope": "139La", "quadrupole_coupling_size_MHz": 39.5, "highest_NQR_line_MHz": 8.27}, "Fe": {"Vzz_1e21_V_per_m2": 3.05, "asymmetry": 0.68}, "B": {"Vzz_1e21_V_per_m2": 1.02, "asymmetry": 0.81, "Vzz_axis": "at 67° to its shortest bond (to Fe)", "isotope": "11B", "quadrupole_coupling_size_MHz": 1.0, "highest_NQR_line_MHz": 0.555}, "C": {"Vzz_1e21_V_per_m2": -2.05, "asymmetry": 0.15}}}, "ground_state": {"method": "r²SCAN", "program": "dft", "energy_above_hull_meV_per_atom": 106, "magnetic_order": "antiferromagnetic"}, "notes_on_the_results": {"notes": ["By Löwdin's projections, B's p orbital along the axis of Vzz holds 0.78 electrons, and the two across it 0.90 each on average. These counts move charge from anions to cations, so they compare only between sites with like neighbours, and to about 0.03 electron. In our tests an imbalance of under 0.2 electron followed the gradient poorly.", "At La, Fe and C, a coarser mesh of k-points may change the gradient by up to a quarter, or by 0.04 × 10²¹ V/m² where it is small.", "Where the asymmetry is near 1, Vzz's sign and axis say little."]}, "run_times": {"this_property": ["r²SCAN single point with electric field gradients, 2 runs (14 atoms, spin-polarised): 54 s (480 k-points) and 2.2 min (960 k-points) on 16 vCPUs (AMD EPYC).", "r²SCAN single point (14 atoms, 480 k-points, spin-polarised): 78 s on 16 vCPUs (AMD EPYC).", "Together these used 70 vCPU-minutes."]}}